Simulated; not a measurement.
{"formula": "Mg4Zn2Ga5", "space_group": "P2/m", "property": "orbital make-up of the electronic states", "method": {"name": "r²SCAN, with Löwdin's projections of the states", "program": "our DFT code", "known_error": "In our tests on 61 crystals, our DFT code and VASP agreed within 0.05 eV on a centre and 1 point on a share nine times in ten, but another choice of orbitals often changes a share by 10 to 60% of itself, and typically moves a centre by 0.1 eV, or by 0.3 for an early metal's d and 0.7 for a metal's p."}, "notes": ["Our DFT code projects the states on free atoms' orbitals, made orthogonal by Löwdin's method, and our own script averages over energy, so counts and shares are approximate.", "A shell's centre is the mean energy of the middle 80% of its filled states, over all its element's atoms, and its marks are the means around their 10% and 90% points. Its count includes its share of the bonds, so a formally empty shell has one too.", "In our tests against measurement (in arXiv:1505.05245 and arXiv:2007.11150), r²SCAN put the d states of Zn and Cd 1.6 to 3.2 eV too high.", "Energies are from the Fermi level, and states are counted down to −17 eV. A shell may have gaps between its marks, so its centre is a mean and needn't be a level. Weight in a distant band can pull a mark far out, and the centre too.", "Densities of states are of both spins, and are converged to about 5%, except beside narrow peaks and in dips. Those at the Fermi level are averaged over about 0.1 eV, so beside a steep edge they take in its tail.", "The rest of the states lies in shells that aren't named, such as most elements' outer s, or in no orbital, as between the atoms. Most metals' empty p shells aren't projected on, so their neighbours' counts and shares take in part of that weight."], "structure": {"cell": {"a": 7.017, "b": 3.05, "c": 9.142, "beta": 93.31}, "sites": [["Mg", "2m", 0.2149, 0, 0.5592], ["Mg", "2m", 0.3302, 0, 0.1077], ["Zn", "2n", 0.4409, 0.5, 0.3672], ["Ga", "1b", 0, 0.5, 0], ["Ga", "2n", 0.0714, 0.5, 0.2953], ["Ga", "2n", 0.3107, 0.5, 0.8331]], "relaxed_in": "r²SCAN", "starting_structure": "a calculated one from the Alexandria database"}, "values": {"filled_shells": {"Zn 3d": {"electrons_per_atom": 10.0, "centre_eV": -7.85, "lower_mark_eV": -8.2, "upper_mark_eV": -7.5}, "Ga 4s": {"electrons_per_atom": 1.4, "centre_eV": -6.07, "lower_mark_eV": -9.5, "upper_mark_eV": -1.5}, "Ga 4p": {"electrons_per_atom": 2.7, "centre_eV": -3.4, "lower_mark_eV": -7.8, "upper_mark_eV": -0.6}}, "states_at_the_fermi_level_per_eV_per_atom": 0.32, "mean_states_per_eV_per_atom_in_ranges_from_the_fermi_level": {"−1.5 to 0 eV": 0.33, "−0.3 to 0 eV": 0.34, "0 to 0.3 eV": 0.31, "0 to 1.5 eV": 0.33}, "shares_at_the_fermi_level_percent": {"Ga 4p": 55, "Ga 4s": 14, "the rest": 30}, "states_at_the_fermi_level_per_eV_per_atom_of_its_element": {"Zn 3d": 0.008, "Ga 4s": 0.096, "Ga 4p": 0.39}}, "ground_state": {"method": "r²SCAN", "program": "our DFT code", "energy_above_hull_meV_per_atom": 63, "magnetic_order": "none"}, "notes_on_the_results": {"notes": ["Within 1.5 eV of the Fermi level the density of states, per eV and atom and averaged over about 0.1 eV, is highest (0.36) at +0.85 eV. Within 1.5 eV of the Fermi level it is lowest (0.31) at +0.30 eV."]}, "run_times": {"this_property": ["Our DFT code, r²SCAN single point with density of states (11 atoms, 240 k-points, 1,680-point k-mesh for the density of states): 39 s on 16 vCPUs (AMD EPYC)."]}}